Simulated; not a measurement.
{"formula": "Sr3In4Ge4", "space_group": "Immm", "property": "electric field gradients and quadrupole couplings", "method": {"name": "r²SCAN", "program": "dft", "known_error": "In our tests on 74 crystals, 83 quadrupole couplings of various elements lay typically 10% from the measured ones, and within 25% four times in five, though small ones can be far off."}, "notes": ["The gradients are for atoms at rest. Vzz is the tensor's principal value of largest size. A coupling is the size of eQVzz/h, for the isotope's tabulated quadrupole moment Q (Stone, IAEA, INDC(NDS)-0833, 2021). A site's number counts its element's sites in the structure's order.", "Spin–orbit coupling is left out, which can move the gradients at and beside In. In our tests it moved some heavy elements' by next to nothing, and Bi's in Bi₂Se₃ by over half."], "caution": "Some of these results are doubtful; see the notes after them.", "structure": {"cell": {"a": 4.913, "b": 7.814, "c": 15.393}, "sites": [["Sr", "2a", 0, 0, 0], ["Sr", "4j", 0.5, 0, 0.38], ["In", "8l", 0, 0.2989, 0.3281], ["Ge", "4h", 0, 0.1715, 0.5], ["Ge", "4i", 0, 0, 0.2146]], "relaxed_in": "r²SCAN", "starting_structure": "a calculated one from the Alexandria database"}, "values": {"sites": {"Sr1": {"Vzz_1e21_V_per_m2": 3.66, "asymmetry": 0.41, "isotope": "87Sr", "quadrupole_coupling_size_MHz": 27.0, "highest_NQR_line_MHz": 4.43}, "Sr2": {"Vzz_1e21_V_per_m2": -1.75, "asymmetry": 0.8, "isotope": "87Sr", "quadrupole_coupling_size_MHz": 12.9, "highest_NQR_line_MHz": 2.04}, "In": {"Vzz_1e21_V_per_m2": -4.27, "asymmetry": 0.05, "Vzz_axis": "at 23° to its shortest bond (to Ge)", "isotope": "115In", "quadrupole_coupling_size_MHz": 79.6, "highest_NQR_line_MHz": 13.3}, "Ge1": {"Vzz_1e21_V_per_m2": -14.8, "asymmetry": 0.24, "isotope": "73Ge", "quadrupole_coupling_size_MHz": 70.1, "highest_NQR_line_MHz": 11.6}, "Ge2": {"Vzz_1e21_V_per_m2": -10.6, "asymmetry": 0.18, "isotope": "73Ge", "quadrupole_coupling_size_MHz": 50.1, "highest_NQR_line_MHz": 8.32}}}, "ground_state": {"method": "r²SCAN", "program": "dft", "energy_above_hull_meV_per_atom": 101, "magnetic_order": "none"}, "notes_on_the_results": {"notes": ["At In, a coarser mesh of k-points changes the gradient by 6%.", "Among the atoms of In, Vzz lies along 2 different directions.", "By Löwdin's projections, In's p orbital along the axis of Vzz holds 0.64 electrons, and the two across it 0.59 each on average. These counts move charge from anions to cations, so they compare only between sites with like neighbours, and to about 0.03 electron. In our tests an imbalance of under 0.2 electron followed the gradient poorly.", "At Sr1, Sr2, Ge1 and Ge2, a coarser mesh of k-points may change the gradient by up to a quarter, or by 0.04 × 10²¹ V/m² where it is small.", "Where the asymmetry is near 1, Vzz's sign and axis say little."]}, "run_times": {"this_property": ["r²SCAN single point with electric field gradients (11 atoms, 648 k-points): 17 s on 16 vCPUs (AMD EPYC).", "r²SCAN single point with electric field gradients (11 atoms, 320 k-points): 20 s on 4 vCPUs (AMD EPYC).", "r²SCAN single point (11 atoms, 320 k-points): 30 s on 4 vCPUs (AMD EPYC).", "Together these used 7.9 vCPU-minutes."]}}